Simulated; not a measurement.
{"formula": "Si(CN2)2", "space_group": "Pn-3m", "property": "point defect", "of": {"defect": "P on Si's site"}, "method": {"name": "r²SCAN supercell at one k-point, searched from several starting structures in PBEsol, corrected for its size, and set against HSE06's band edges, with the energies of the states that are stable or nearly so from a larger supercell of 126 atoms", "program": "VASP 6.6.1, with our DFT code for the band edges and the permittivity, and pydefect 0.10.1 for the correction", "known_error": "Twenty donors' levels were 0.15 eV from measured ones on average, but the seven deeper than 0.1 eV were 0.4 off and the worst 1.4; formation energies were 0.5 eV off for Schottky and Frenkel pairs, nearly all in halides, and a like calculation of neutral oxygen vacancies was 0.8 eV off; those tests had no larger supercell."}, "notes": ["Charges from +1 to −1 were calculated, in a supercell of 56 atoms whose images lie 11.5 Å apart. There, at one mean-value k-point, away from Γ, VASP relaxed nine defect structures with PBEsol, and then, with r²SCAN, the best at each charge that the defect held. A relaxation stops, often at its first step in the second functional, once it is predicted to gain under 4 meV more in the first or 8 meV in the second, and that gain is counted. One that runs out of steps may have up to 50 meV left. The size correction (after Kumagai and Oba) uses a static permittivity of 4.5.", "The remaining notes are on the crystal's structure and ground state.", "The gap in r²SCAN is typically 20 to 30% too narrow, by our tests."], "caution": "Some of these results are doubtful; see the notes after them.", "structure": {"origin_choice": 2, "cell": {"a": 6.641}, "sites": [["Si", "2a", 0.25, 0.25, 0.25], ["C", "4b", 0, 0, 0], ["N", "8e", 0.1043, 0.1043, 0.1043]], "relaxed_in": "r²SCAN", "starting_structure": "a calculated one from the Materials Project"}, "values": {"host_band_gap_eV": 5.57, "stable_charges": [1, -1], "transition_levels": [{"charges": "+1/-1", "above_valence_band_eV": 3.45, "below_conduction_band_eV": 2.11}], "formation_energy_with_fermi_level_at_valence_band_top_eV": {"+1": -1.35, "0": 2.44, "-1": 5.55}, "formation_energy_with_fermi_level_in_mid_gap_eV": 1.43, "growth_for_these_energies": {"chemical_potentials_from_elements_at_0_K_eV": {"P": -1.12, "Si": -2.99}, "in_equilibrium_with": ["the phases into which the crystal would decompose, in its place", "elemental C", "solid Si₃N₄ from the Materials Project", "solid P₃N₅ from the Materials Project"]}, "capture_of_a_carrier": {"charge_before": -1, "captures": "hole", "zero_phonon_line_eV": 3.11, "relaxation_energy_eV": 1.43, "mean_phonon_energy_meV": 95, "huang_rhys_factor": null, "classical_barrier_to_nonradiative_capture_eV": 0.5, "emission_peak_if_radiative_eV": 1.68, "emission_width_at_300_K_eV": 0.89}}, "ground_state": {"method": "r²SCAN", "program": "our DFT code", "energy_above_hull_meV_per_atom": 222, "magnetic_order": "none"}, "notes_on_the_results": {"notes": ["The perfect crystal gains by a distortion that a defect or a carrier set off in another calculation, so it is probably unstable at 0 K, and these numbers are for the undistorted form.", "Aligned by the mean electrostatic potential, HSE06's valence-band top lies 0.55 eV below r²SCAN's, and its conduction-band bottom 0.19 eV above r²SCAN's, whose gap is 4.82 eV with the supercell's settings. Unless it is said below, a deep level stays put while those edges move, so its depth changes by that edge's shift.", "With r²SCAN, VASP also relaxed the states that are stable or nearly so in a larger supercell, of 126 atoms whose images lie 14.9 Å apart, and corrected them likewise. That changed their energies by −0.14 eV at +1, −0.13 eV at 0 and −0.07 eV at −1. The results include those changes, while the structures, the relaxation that follows a capture and any other state's energy are the first cell's. Counting from the valence-band top, the first cell alone gave (+1/−1) at 3.42 eV. A still larger cell might move the formation energy by up to as much again, either way.", "The level (+1/−1) takes more than one electron at once (negative U), and there the charge 0 lies 0.34 eV higher.", "At a charge of +1, it has 4 N at 1.59 Å, where Si had 4 N at 1.68 Å. At a charge of −1, it has 4 N at 1.68 to 2.02 Å, where Si had 4 N at 1.68 Å, and lies 0.3 Å off the site, and 2 N atoms have moved 1.0 Å off their sites.", "By these energies the crystal can't form from N₂ at 1000 K and 1 bar (−1.03 eV for N), so, of the growths that its competing phases allow, the one that needs the least of that gas is taken, whether or not it is the best. These energies put the crystal 216 meV per atom above its competing phases of other formulas, so it is taken as level with them, which narrows the chemical potentials' range or fixes them.", "At a charge of −1 the defect can capture a hole from the valence-band top, which frees 3.11 eV. The atoms then move, by 5.1 amu^½ Å in mass-weighted distance, and give 1.43 eV to phonons, so the emission peaks at 1.68 eV. Of that relaxation, 0.31 eV is the correction for the cell's size, mostly for the ions' polarisation beyond it. The motion and its forces are only those within the cell. By the forces that set off that motion, the phonons' mean energy is 95 meV, and so the Huang–Rhys factor is 15. That makes the band 0.87 eV wide at half its height in the cold, and 0.89 eV at 300 K. The two states' parabolas cross 0.50 eV up, which is the classical barrier to capture without light. Any error in HSE06's gap passes into these energies. This capture is at the level (0/−1), 3.11 eV above the valence-band top and 2.45 eV below the conduction-band bottom. That isn't among the levels above, since the state at a charge of 0 misses being stable by 0.34 eV where it comes nearest. In that state, with one unpaired electron and 38% of the atoms' spin on one P, it has 4 N at 1.64 to 1.78 Å, where Si had 4 N at 1.68 Å, and 2 N atoms have moved 0.7 to 0.8 Å off their sites. Stiff modes rule the phonons' mean energy, and far softer ones the atoms' motion, so that Huang–Rhys factor can't be trusted. The hole is taken from its band's edge, though by this method it first traps itself in this crystal, by perhaps 0.19 eV, which would lower the zero-phonon line by as much. In our tests in GaN, this method's emission peaks were 0.15 to 0.9 eV too low.", "At a charge of −1 at least one starting structure didn't settle, or rearranged the whole cell, and is left out.", "With the Fermi level less than 1.35 eV above the valence-band top, or less than 0.02 eV below the conduction-band bottom, its energy is below zero, so it would form until it had pushed the Fermi level back. No growth is in equilibrium with so unstable a crystal. Its own atoms' chemical potentials are on average 0.22 eV higher than those that are used, and one element's may be several times that, which would shift the formation energies, but not the levels.", "Only the nearest neighbours are listed, so longer bonds may be left out. HSE06 often makes so wide a gap too narrow, by a few tenths of an eV or, in the widest, by over 2 eV, so levels may lie further from one edge or both than is given, and one just inside the true gap may be missed. The edges' error also passes into the formation energies of charged states, and of those with a shallow or localised carrier."]}, "run_times": {"this_property": ["Our DFT code, r²SCAN single point (14 atoms, 32 k-points): 8 s on 4 vCPUs (Intel Xeon Platinum 8375C).", "Our DFT code, HSE06 single point with band energies (14 atoms, 3×3×3 k-mesh, bands at 5 k-points): 19 s on 16 vCPUs (AMD EPYC).", "Our DFT code, r²SCAN single point with band energies (14 atoms, 54 k-points, bands at 4 k-points): 4 s on 4 vCPUs (Intel Xeon 6975P-C).", "Our DFT code, r²SCAN DFPT Γ-point phonons, permittivity and Born charges with their ground state (14 atoms, 32 k-points, further k-points of its own for the field's response): 32 s on 4 vCPUs (Intel Xeon 6975P-C).", "pydefect, finite-size charge corrections, 11 runs: 1 to 3 s each on 4 vCPUs, summing to 24 s.", "Its runs, timed or not, include those on the perfect crystal, and any on an element, but not those behind its hull of competing phases."]}}